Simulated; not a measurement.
{"formula": "Mg3CdCl8", "space_group": "R-3m", "property": "band gap", "method": {"name": "HSE06, without phonons or spin–orbit coupling, but for the values that name the coupling", "program": "dft"}, "notes": ["Coordinates of k are in the reciprocal axes of the conventional cell."], "values": {"band_gap_eV": 5.62, "gap_type": "indirect", "valence_top_at": "zone-boundary point k = (0, 0.5, 1)", "conduction_bottom_at": "Γ", "least_direct_gap_eV": 5.66, "least_direct_gap_at": "Γ", "band_gap_with_spin_orbit_eV": 5.62}, "structure": {"cell": {"a": 7.364, "c": 17.52}, "sites": [["Mg", "9d", 0.5, 0, 0.5], ["Cd", "3b", 0, 0, 0.5], ["Cl", "6c", 0, 0, 0.2446], ["Cl", "18h", 0.1601, 0.8399, 0.0873]], "relaxed_in": "r²SCAN+rVV10", "starting_structure": "a calculated one from the Alexandria database"}, "ground_state": {"method": "r²SCAN+rVV10", "program": "dft", "energy_above_hull_meV_per_atom": 8, "band_gap_eV": 4.8, "magnetic_order": "none"}, "notes_on_the_results": {"notes": ["Spin–orbit coupling doesn't change the gap in r²SCAN on this structure, and so is taken not to change HSE06's.", "The remaining notes are on the crystal's structure and ground state.", "The crystal's relaxation began in space group C2/m with 12 atoms in the primitive cell, and ended within 0.03 Å of the higher symmetry of space group R-3m."], "on_the_method": {"known_error": "In our tests on ten ionic halides to which it gave 4 to 6 eV, HSE06 was 1.1 to 2.6 eV narrower than the measured band gap."}}, "run_times": {"this_property": ["HSE06 single point with band energies (12 atoms, 3×3×3 k-mesh, bands at 6 k-points): 20 s on 16 vCPUs (Intel Xeon).", "r²SCAN single point, 2 runs (12 atoms): 5 s (36 k-points) and 9 s (5×5×5 k-mesh) on 4 vCPUs (Intel Xeon).", "r²SCAN single point with band energies (12 atoms, 36 k-points, bands at 78 k-points): 9 s on 16 vCPUs (Intel Xeon).", "r²SCAN single point with band energies (12 atoms, 36 k-points, bands at 32 k-points): 10 s on 4 vCPUs (Intel Xeon).", "r²SCAN+SOC single point with band energies (12 atoms, 36 k-points, with a search for the band edges over many further k-points): 6 s on 16 vCPUs (AMD EPYC).", "Together these used 11 vCPU-minutes.", "Of these, the runs added for a study of the band edges with spin–orbit coupling (methods run: r²SCAN, r²SCAN+SOC) used 5.6 vCPU-minutes.", "A calculation may also rest on runs that weren't added for it."]}}